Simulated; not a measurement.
{"formula": "Na2Ga2TeSe3", "space_group": "C2", "property": "relaxed structure and formation energy", "method": {"name": "r²SCAN+rVV10", "program": "dft"}, "notes": ["A learned potential took the relaxation's first steps, and DFT finished it. No distortion of lower symmetry was looked for, except any that an order of spins or orbitals brings, so the crystal may be unstable against one.", "The values with spin–orbit coupling rest on a further run, with no atom moved. All the others leave it out.", "The hull is built from a list of measured and predicted phases of these elements, in the same method. Most of those were relaxed by a learned potential and then loosely by DFT, which in a few left the potential's cell as it was.", "A label such as Se1 counts that element's sites, in the structure's order.", "Our list of phases has no other structure of this formula, so none was compared.", "The gap in r²SCAN+rVV10 is typically 20 to 30% too narrow, by our tests."], "values": {"formation_energy_eV_per_atom": -0.916, "energy_above_hull_meV_per_atom": 16, "cohesive_energy_eV_per_atom": 3.28, "band_gap_eV": 2.28, "gap_is_direct": true, "least_direct_gap_eV": 2.28, "density_g_per_cm3": 4.17, "volume_Å3_per_atom": 27.35, "magnetic_order": "none", "formation_energy_with_spin_orbit_eV_per_atom": -0.913, "band_gap_with_spin_orbit_eV": 2.21, "least_direct_gap_with_spin_orbit_eV": 2.21, "dimensions_of_bonding": 3, "is_polar": true, "nearest_neighbours_Å": {"Ga–Se": 2.4, "Ga–Te": 2.61, "Na–Se": 2.87}, "neighbours": {"Na": "3 Se (1 at 2.87 and 2 at 2.89 Å) and 2 Te at 3.12 and 3.84 Å [distorted NaSe₃Te₂ square pyramid]", "Ga": "3 Se (1 at 2.40 and 2 at 2.41 Å) and 1 Te at 2.61 Å [GaSe₃Te tetrahedron, angles 103 to 123°]", "Te": "2 Ga at 2.61 Å (115° apart) and 4 Na (2 at 3.12 and 2 at 3.84 Å)", "Se1": "2 Ga at 2.40 Å (115° apart) and 2 Na at 2.87 Å", "Se2": "2 Ga at 2.41 Å (115° apart) and 2 Na at 2.89 Å"}, "shortest_distances_of_other_pairs_Å": {"Na–Na": 3.87, "Na–Ga": 3.9}, "lowest_mixture_of_other_formulas": [{"formula": "NaGaSe2", "space_group": "Cc", "share_of_atoms": 0.5, "formation_energy_eV_per_atom": -1.006, "structure_is_by_analogy": true}, {"formula": "Na4Ga2Se5", "space_group": "P2_1/c", "share_of_atoms": 0.275, "formation_energy_eV_per_atom": -1.1, "structure_is_by_analogy": true}, {"formula": "NaGa3Te5", "space_group": "R32", "share_of_atoms": 0.225, "formation_energy_eV_per_atom": -0.561, "structure_is_from": "the Materials Project"}], "energy_above_that_mixture_meV_per_atom": 16}, "structure": {"cell": {"a": 11.492, "b": 6.699, "c": 6.849, "beta": 123.91}, "sites": [["Na", "4c", 0.1492, 0, 0.8829], ["Ga", "4c", 0.1287, 0.4694, 0.3864], ["Te", "2a", 0, 0.6793, 0], ["Se", "2b", 0, 0.2759, 0.5], ["Se", "4c", 0.2497, 0.7195, 0.6875]], "relaxed_in": "r²SCAN+rVV10", "before_relaxation": {"source": "a calculated one, made by putting other elements into a structure from the Materials Project or the Crystallography Open Database and relaxing it with the learned potential PET-OMat", "space_group": "C2", "cell": {"a": 12.034, "b": 6.71, "c": 6.859, "beta": 122.08}, "sites": [["Na", "4c", 0.1434, 0, 0.8787], ["Ga", "4c", 0.1288, 0.4688, 0.387], ["Te", "2a", 0, 0.6754, 0], ["Se", "2b", 0, 0.2765, 0.5], ["Se", "4c", 0.2488, 0.7198, 0.6861]]}}, "notes_on_the_results": {"notes": ["Through its 2 Te and 3 Se, Na shares edges with 2 Na and 1 Ga, and corners with 5 Na (Na–Se/Te–Na 93 to 146°) and 8 Ga. Through its 1 Te and 3 Se, Ga shares an edge with 1 Na, and corners with 8 Na and 4 Ga (Ga–Se/Te–Ga 115°).", "The formation energy is relative to bcc Na, α-Ga, trigonal Te and trigonal Se.", "No moments survive from a start with parallel spins.", "The band gap is direct, at Γ."], "on_the_method": {"known_error": "On compounds with a large volume per atom in our tests, it missed measured formation enthalpies by 0.06 eV per atom and volumes by 1.7% on average. Its competing phases and elements may have used any of our builds. Put on one zero, their energies agreed within 0.13 meV per atom in nine of ten, but about one magnetic run in fifty ended in another state."}}, "run_times": {"relaxation_and_ground_state": ["The learned potential PET-MAD, first guess at the structure, which DFT may not use (8 atoms): 10 s on 4 vCPUs (AMD EPYC).", "r²SCAN+rVV10 single point, 3 runs (8 atoms): from 7 s (3×3×3 k-mesh) to 23 s (180 k-points) on 4 vCPUs (Intel Xeon), summing to 52 s.", "r²SCAN+rVV10 relaxation (8 atoms, 48 k-points, 6 steps): 17 s on 4 vCPUs (Intel Xeon).", "r²SCAN+rVV10 single point with band energies (8 atoms, 48 k-points, bands at 96 k-points): 11 s on 16 vCPUs (Intel Xeon).", "r²SCAN+rVV10 single point with band energies (8 atoms, 48 k-points, bands at 5 k-points): 12 s on 4 vCPUs (Intel Xeon).", "r²SCAN+rVV10+SOC single point with band energies (8 atoms, 3×3×3 k-mesh, bands at 10 k-points): 12 s on 16 vCPUs (Intel Xeon).", "Together these used 12 vCPU-minutes."]}}